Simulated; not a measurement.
{"formula": "C15H14N2OSe", "space_group": "P-1", "property": "refractive index and optical absorption", "method": {"name": "r²SCAN+rVV10 by independent particles, moved to HSE06's gap, without excitons, local fields, phonons or spin–orbit coupling", "program": "dft", "known_error": "In our tests on three crystals of molecules or rare-gas atoms the refractive index was 6 to 9% too high, partly because their relaxed cells are denser than the measured ones."}, "notes": ["Local fields, which are strong in a molecule or a molecular ion, would lower the index most along its bonds, and can halve the birefringence, though they hardly changed a carbonate's.", "The onsets rest on HSE06's gap, which is too narrow in such crystals, and leave out excitons, which lower a real edge and so take back much of that error, or reverse it. In our two tests, that gap lay 0.3 and 0.4 eV above the measured edge of absorption.", "Coordinates of k are in the reciprocal axes of the conventional cell."], "caution": "The crystal's structure or ground state is in some doubt; see the notes after the results.", "values": {"refractive_index_at_long_wavelengths": 1.94, "electronic_permittivity": 3.76, "refractive_index_at_589_nm": 2.1, "refractive_index_at_589_nm_by_polarisation": {"at 41° from b": 1.69, "at 34° from c": 2.11, "at 30° from a": 2.44}, "birefringence_at_long_wavelengths": 0.512, "birefringence_at_589_nm": 0.749, "abbe_number": null, "onset_of_direct_absorption_at_1_per_μm_eV": 2.64, "onset_above_band_gap_eV": 0.08, "onset_of_direct_absorption_at_10_per_μm_eV": 2.66, "direct_absorption_at_589_nm_per_μm": 0, "efficiency_of_an_ideal_solar_cell_0.5_μm_thick_by_direct_absorption_percent": 9.2}, "structure": {"cell": {"a": 7.895, "b": 8.839, "c": 9.656, "alpha": 96.37, "beta": 105.74, "gamma": 96.64}, "sites": [["C", "2i", 0.0134, 0.2067, 0.4425], ["C", "2i", 0.0482, 0.3262, 0.5606], ["C", "2i", 0.0943, 0.0132, 0.3094], ["C", "2i", 0.1245, 0.8417, 0.6835], ["C", "2i", 0.1462, 0.4496, 0.1908], ["C", "2i", 0.1822, 0.0538, 0.8949], ["C", "2i", 0.2078, 0.3493, 0.6657], ["C", "2i", 0.2861, 0.7758, 0.7371], ["C", "2i", 0.305, 0.1357, 0.5444], ["C", "2i", 0.3378, 0.7424, 0.8802], ["C", "2i", 0.3369, 0.2514, 0.6569], ["C", "2i", 0.3886, 0.7361, 0.645], ["C", "2i", 0.4102, 0.3635, 0.164], ["C", "2i", 0.487, 0.6736, 0.9284], ["C", "2i", 0.461, 0.3331, 0.3071], ["H", "2i", 0.0535, 0.6027, 0.4359], ["H", "2i", 0.0376, 0.5, 0.126], ["H", "2i", 0.095, 0.3391, 0.2166], ["H", "2i", 0.1477, 0.1696, 0.8955], ["H", "2i", 0.1618, 0.0078, 0.9907], ["H", "2i", 0.2122, 0.5294, 0.2911], ["H", "2i", 0.2367, 0.4415, 0.7564], ["H", "2i", 0.2594, 0.7684, 0.954], ["H", "2i", 0.3208, 0.0551, 0.897], ["H", "2i", 0.3518, 0.7625, 0.5344], ["H", "2i", 0.397, 0.0578, 0.5308], ["H", "2i", 0.3849, 0.3614, 0.3816], ["H", "2i", 0.4639, 0.2674, 0.7396], ["H", "2i", 0.4737, 0.354, 0.9621], ["O", "2i", 0.2649, 0.4287, 0.105], ["N", "2i", 0.0711, 0.9596, 0.7612], ["N", "2i", 0.1461, 0.115, 0.4364], ["Se", "2i", 0.2232, 0.8727, 0.2501]], "relaxed_in": "r²SCAN+rVV10", "starting_structure": "a measured one from the Crystallography Open Database"}, "ground_state": {"method": "r²SCAN+rVV10", "program": "dft", "energy_above_hull_meV_per_atom": 208, "magnetic_order": "none"}, "notes_on_the_results": {"notes": ["Every transition is moved up by 0.62 eV, which makes the least direct gap 2.64 eV, as in HSE06. The band gap in HSE06 is 2.57 eV, and without phonons nothing is absorbed between the two.", "The transition across r²SCAN+rVV10's least direct gap, at a point near k = (0.39, −0.29, 0.11), is weak: its Kane energy 2|p|²/m is 0.38 eV, as a mean over polarisations. The first transition at that point whose mean Kane energy is 1 eV or more lies 1.54 eV higher. But absorption is strong just above that gap, so the transition across the least direct gap doesn't describe the edge.", "The polarisations' onsets lie close together: their spread, from where one reaches 1 per μm to where all do, is 0.05 eV.", "Up to 10 eV, the mean ε₂, smoothed by 0.1 eV, has 6 peaks, of which the lowest in energy and the most prominent are 2.7 at 2.8 eV, 4.8 at 4.1 eV, 2.7 at 5.1 eV and 4.0 at 5.8 eV.", "The mean index rises by 0.3449 from 656 to 486 nm, for an Abbe number of 3.2, which doesn't count, since the crystal absorbs at or near those wavelengths.", "Sunlight (AM1.5G) offers 5.4 mA/cm² above the band gap of 2.57 eV, of which a film 500 nm thick on a mirror, with no reflection at its front, absorbs 4.4 by direct transitions. With only the radiative loss of a perfect absorber with that gap, a film's efficiency would be 9.2%.", "The remaining notes are on the crystal's structure and ground state.", "Its volume ends 5% smaller than in the measured structure from which it began. The calculation leaves out thermal and zero-point expansion.", "In our tests on crystals of molecules, so narrow a gap in r²SCAN+rVV10 was typically 25 to 40% narrower than HSE06's, which may itself be too narrow."]}, "run_times": {"this_property": ["HSE06 single point with band energies (66 atoms, 18 k-points, bands at 7 k-points): 72 s on 32 vCPUs (Intel Xeon).", "r²SCAN+rVV10 single point with independent-particle optics (66 atoms, 36 k-points, 262 bands, k·p interpolation between the k-points): 62 s on 16 vCPUs (Intel Xeon).", "r²SCAN+rVV10 single point with independent-particle optics (66 atoms, 36 k-points, 1 k-point for the optics, 85 empty bands): 77 s on 16 vCPUs (Intel Xeon).", "Together these used 75 vCPU-minutes."]}}